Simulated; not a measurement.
{"formula": "Ge3SiO8", "space_group": "P3_221", "property": "core-level binding energy in X-ray photoemission", "of": {"line": "O 1s"}, "method": {"name": "HSE06 without the valence electrons' spin–orbit coupling, with a core electron taken out of one atom in a supercell of 72 atoms, and the valence electrons relaxed (ΔSCF)", "program": "dft", "known_error": "In our tests without moments, this calculation in HSE06 missed 25 measured lines of B to Ti by 0.45 eV on average, mostly on the low side."}, "notes": ["The hole leaves the supercell charged. The DFT code adds 0.74 eV for its periodic images, with the electrons' permittivity of 2.8 that it gives in r²SCAN.", "Counted from the valence band's top, an energy tells as much of that top as of the atom's charge, and a spectrum that is counted from the Fermi level would lie higher.", "The sites of O are numbered as the structure lists them, and a value without a site is the mean over its atoms.", "The energies are the calculation's own, with no measured line to set their scale. In the supercell, the DFT code's search for a lower state of the electrons was off. Satellites, vibrations and surfaces are left out.", "The remaining notes are on the crystal's structure and ground state.", "The gap in r²SCAN is typically 20 to 30% too narrow, by our tests."], "structure": {"cell": {"a": 9.944, "c": 5.6}, "sites": [["Ge", "3a", 0.2703, 0, "2/3"], ["Ge", "6c", 0.2274, 0.73, 0.0142], ["Si", "3a", 0.7774, 0, "2/3"], ["O", "6c", 0.0523, 0.7101, 0.109], ["O", "6c", 0.0579, 0.1987, 0.0944], ["O", "6c", 0.1476, 0.4494, 0.4339], ["O", "6c", 0.1943, 0.5485, 0.9233]], "relaxed_in": "r²SCAN", "starting_structure": "an ordered model of a disordered alloy, made by putting other elements into a structure from the Materials Project or the Crystallography Open Database and relaxing it with the learned potential PET-OMat"}, "values": {"binding_energy_from_the_valence_band_top_eV": 527.3, "binding_energy_from_the_valence_band_top_by_site_eV": {"O1": 527.36, "O2": 527.34, "O3": 527.24, "O4": 527.25}, "counted_from": "the valence band's top"}, "ground_state": {"method": "r²SCAN", "program": "dft", "energy_above_hull_meV_per_atom": 51, "magnetic_order": "none"}, "notes_on_the_results": {"notes": ["The same calculation in plain r²SCAN gives a mean of 528.84 eV. Part of that difference is the core's own, and alike in all of the element's crystals."]}, "run_times": {"this_property": ["HSE06 single point (36 atoms, 18 k-points): 37 s on 16 vCPUs (AMD EPYC).", "r²SCAN DFPT permittivity and Born charges with their ground state (36 atoms, 36 k-points, further k-points of its own for the field's response): 46 s on 16 vCPUs (AMD EPYC).", "pydefect, image-charge correction: 2 s on 4 vCPUs (AMD EPYC).", "HSE06 ΔSCF core-level binding energy from a ground state and a spin-polarised core-hole run, 4 runs (72 atoms, 9 k-points): 36 to 42 min each on 32 vCPUs (AMD EPYC), summing to 2.6 h.", "r²SCAN single point (36 atoms, 18 k-points): 15 s on 4 vCPUs (AMD EPYC).", "r²SCAN ΔSCF core-level binding energy from a ground state and a spin-polarised core-hole run, 4 runs (72 atoms, 9 k-points): 1.8 to 2.3 min each on 16 vCPUs (AMD EPYC), summing to 8.2 min.", "Together these used 86 vCPU-hours."]}}